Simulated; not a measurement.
{"formula": "YCu2In5", "space_group": "Immm", "property": "electric field gradients and quadrupole couplings", "method": {"name": "r²SCAN", "program": "dft", "known_error": "In our tests on 74 crystals, 83 quadrupole couplings of various elements lay typically 10% from the measured ones, and within 25% four times in five, though small ones can be far off."}, "notes": ["The gradients are for atoms at rest. Vzz is the tensor's principal value of largest size. A coupling is the size of eQVzz/h, for the isotope's tabulated quadrupole moment Q (Stone, IAEA, INDC(NDS)-0833, 2021). A site's number counts its element's sites in the structure's order.", "Spin–orbit coupling is left out, which can move the gradients at and beside In. In our tests it moved some heavy elements' by next to nothing, and Bi's in Bi₂Se₃ by over half.", "At Y, In1 and In2, a coarser mesh of k-points may change the gradient by up to a quarter, or by 0.04 × 10²¹ V/m² where it is small."], "values": {"sites": {"Y": {"Vzz_1e21_V_per_m2": 3.97, "asymmetry": 0.37}, "Cu": {"Vzz_1e21_V_per_m2": 0.86, "asymmetry": 0.18, "Vzz_axis": "along a", "isotope": "63Cu", "quadrupole_coupling_size_MHz": 4.55, "highest_NQR_line_MHz": 2.29}, "In1": {"Vzz_1e21_V_per_m2": -8.0, "asymmetry": 0.44, "isotope": "115In", "quadrupole_coupling_size_MHz": 149, "highest_NQR_line_MHz": 24.5}, "In2": {"Vzz_1e21_V_per_m2": -7.27, "asymmetry": 0.35, "isotope": "115In", "quadrupole_coupling_size_MHz": 136, "highest_NQR_line_MHz": 22.4}}}, "structure": {"cell": {"a": 4.254, "b": 7.788, "c": 10.43}, "sites": [["Y", "2a", 0, 0, 0], ["Cu", "4j", 0.5, 0, 0.2429], ["In", "2d", 0.5, 0, 0.5], ["In", "8l", 0, 0.1964, 0.3493]], "relaxed_in": "r²SCAN", "starting_structure": "a guess, made by putting other elements into a known structure and scaling its cell"}, "ground_state": {"method": "r²SCAN", "program": "dft", "energy_above_hull_meV_per_atom": 132, "magnetic_order": "none"}, "notes_on_the_results": {"notes": ["By Löwdin's projections, Cu's d orbitals hold 9.75 electrons, and dxy + dx²−y² − (dxz + dyz)/2 − dz² is −0.01, with z along the axis of Vzz. These counts move charge from anions to cations, so they compare only between sites with like neighbours, and to about 0.03 electron. A positive imbalance makes Vzz more positive, but uneven p orbitals, which aren't counted, often outweigh it."]}, "run_times": {"this_property": ["r²SCAN single point with electric field gradients, 2 runs (8 atoms): 12 s (1,080 k-points) and 25 s (2,304 k-points) on 16 vCPUs (AMD EPYC).", "r²SCAN single point (8 atoms, 540 k-points): 30 s on 4 vCPUs (AMD EPYC).", "Together these used 12 vCPU-minutes."]}}